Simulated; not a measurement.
{"formula": "SrMoON2", "space_group": "P2_1/c", "property": "electric field gradients and quadrupole couplings", "method": {"name": "r²SCAN", "program": "dft", "known_error": "In our tests on 74 crystals, 83 quadrupole couplings of various elements lay typically 10% from the measured ones, and within 25% four times in five, though small ones can be far off."}, "notes": ["The gradients are for atoms at rest. Vzz is the tensor's principal value of largest size. A coupling is the size of eQVzz/h, for the isotope's tabulated quadrupole moment Q (Stone, IAEA, INDC(NDS)-0833, 2021). A site's number counts its element's sites in the structure's order."], "caution": "Some of these results are doubtful; see the notes after them.", "structure": {"cell": {"a": 8.027, "b": 8.225, "c": 11.302, "beta": 135.06}, "sites": [["Sr", "4e", -0.0045, 0.23, 0.5002], ["Sr", "4e", 0.4758, 0.2451, 0.9953], ["Mo", "4e", 0.0373, 0.5263, 0.2803], ["Mo", "4e", 0.4833, 0.0208, 0.2622], ["O", "4e", 0.2467, 0.0255, 0.755], ["O", "4e", 0.2405, 0.0367, 0.5076], ["N", "4e", 0.0369, 0.7418, 0.2734], ["N", "4e", 0.2647, 0.004, 0.2671], ["N", "4e", 0.2413, 0.0123, 0.002], ["N", "4e", 0.4702, 0.7334, 0.2274]], "relaxed_in": "r²SCAN", "starting_structure": "a calculated one from the Open Quantum Materials Database"}, "values": {"sites": {"Sr1": {"Vzz_1e21_V_per_m2": -4.82, "asymmetry": 0.69, "isotope": "87Sr", "quadrupole_coupling_size_MHz": 35.5, "highest_NQR_line_MHz": 5.68}, "Sr2": {"Vzz_1e21_V_per_m2": 1.83, "asymmetry": 0.73, "isotope": "87Sr", "quadrupole_coupling_size_MHz": 13.5, "highest_NQR_line_MHz": 2.15}, "Mo1": {"Vzz_1e21_V_per_m2": 5.94, "asymmetry": 0.48, "isotope": "95Mo", "quadrupole_coupling_size_MHz": 3.16, "highest_NQR_line_MHz": 0.91}, "Mo2": {"Vzz_1e21_V_per_m2": 7.28, "asymmetry": 0.14, "isotope": "95Mo", "quadrupole_coupling_size_MHz": 3.87, "highest_NQR_line_MHz": 1.16}, "O1": {"Vzz_1e21_V_per_m2": 5.39, "asymmetry": 0.2, "isotope": "17O", "quadrupole_coupling_size_MHz": 3.34, "highest_NQR_line_MHz": 0.993}, "O2": {"Vzz_1e21_V_per_m2": 5.35, "asymmetry": 0.2, "isotope": "17O", "quadrupole_coupling_size_MHz": 3.31, "highest_NQR_line_MHz": 0.986}, "N1": {"Vzz_1e21_V_per_m2": 3.29, "asymmetry": 0.75, "Vzz_axis": "at 86° to its shortest bond (to Mo)", "isotope": "14N", "quadrupole_coupling_size_MHz": 1.62, "highest_NQR_line_MHz": 1.52}, "N2": {"Vzz_1e21_V_per_m2": 2.87, "asymmetry": 0.16, "Vzz_axis": "at 88° to its shortest bond (to Mo)", "isotope": "14N", "quadrupole_coupling_size_MHz": 1.42, "highest_NQR_line_MHz": 1.12}, "N3": {"Vzz_1e21_V_per_m2": 2.95, "asymmetry": 0.32, "Vzz_axis": "at 87° to its shortest bond (to Mo)", "isotope": "14N", "quadrupole_coupling_size_MHz": 1.46, "highest_NQR_line_MHz": 1.21}, "N4": {"Vzz_1e21_V_per_m2": 2.85, "asymmetry": 0.9, "Vzz_axis": "at 86° to its shortest bond (to Mo)", "isotope": "14N", "quadrupole_coupling_size_MHz": 1.41, "highest_NQR_line_MHz": 1.37}}}, "ground_state": {"method": "r²SCAN", "program": "dft", "energy_above_hull_meV_per_atom": 6, "magnetic_order": "none"}, "notes_on_the_results": {"notes": ["By Löwdin's projections, N1's p orbital along the axis of Vzz holds 1.25 electrons, and the two across it 1.37 each on average; N2's p orbital along the axis of Vzz holds 1.28 electrons, and the two across it 1.38 each on average; N3's p orbital along the axis of Vzz holds 1.28 electrons, and the two across it 1.38 each on average. These counts move charge from anions to cations, so they compare only between sites with like neighbours, and to about 0.03 electron. In our tests an imbalance of under 0.2 electron followed the gradient poorly.", "Where the asymmetry is near 1, Vzz's sign and axis say little.", "The remaining notes are on the crystal's structure and ground state.", "At its size, the gap in r²SCAN is typically 20 to 40% too narrow, by our tests, and can be under half the real one."]}, "run_times": {"this_property": ["r²SCAN single point with electric field gradients (40 atoms, 90 k-points): 13 s on 16 vCPUs (AMD EPYC).", "r²SCAN single point (40 atoms, 90 k-points): 53 s on 16 vCPUs (Intel Xeon).", "Together these used 18 vCPU-minutes."]}}